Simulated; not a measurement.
{"formula": "Ba5(BO3)3Br", "space_group": "C222_1", "property": "effective masses", "method": {"name": "r²SCAN without spin–orbit coupling or phonons, as the bare bands' conductivity masses, averaged over each edge's carriers at 300 K", "program": "The DFT code and BoltzTraP2 26.3.1", "known_error": "We have no test on bands as narrow as its holes', whose masses depend strongly on the functional, and whose real carriers often hop as small polarons, while in our tests the electrons' masses of 12 semiconductors were 8% off HSE06's."}, "notes": ["A carrier's mass is the harmonic mean over directions.", "The distance to the next band is the least at one k-point, among the states within 0.1 eV of the edge.", "Coordinates of k are in the reciprocal axes of the conventional cell.", "The remaining notes are on the crystal's structure and ground state.", "The gap in r²SCAN is typically 20 to 30% too narrow, by our tests."], "structure": {"cell": {"a": 10.537, "b": 14.842, "c": 8.071}, "sites": [["Ba", "4a", 0.2417, 0, 0], ["Ba", "4b", 0, 0.3599, 0.25], ["Ba", "4b", 0, 0.6385, 0.25], ["Ba", "8c", 0.1394, 0.1314, 0.4334], ["B", "4a", 0.6236, 0, 0], ["B", "8c", 0.192, 0.2091, 0.0299], ["O", "4a", 0.4913, 0, 0], ["O", "8c", 0.1201, 0.1489, 0.1198], ["O", "8c", 0.1402, 0.2914, 0.9861], ["O", "8c", 0.1829, 0.3124, 0.4878], ["O", "8c", 0.186, 0.4995, 0.8494], ["Br", "4b", 0, 0.9433, 0.25]], "relaxed_in": "r²SCAN", "starting_structure": "a calculated one from the Materials Project"}, "values": {"electron_mass_mₑ": 0.63, "electron_masses_by_direction_mₑ": {"along c": 0.59, "along b": 0.62, "along a": 0.68}, "electron_density_of_states_mass_mₑ": 0.6, "effective_density_of_conduction_states_at_300_K_per_cm3": 1.2e+19, "conduction_bottom_at": "Γ", "distance_to_the_next_conduction_band_eV": 0.53, "hole_mass_mₑ": 4.6, "hole_masses_by_direction_mₑ": {"along a": 3.0, "along c": 5.9, "along b": 6.8}, "hole_density_of_states_mass_mₑ": 4.6, "effective_density_of_valence_states_at_300_K_per_cm3": 2.5e+20, "valence_top_at": "zone-boundary point k = (0, 1, 0)", "distance_to_the_next_valence_band_eV": 0.0}, "ground_state": {"method": "r²SCAN", "program": "dft", "energy_above_hull_meV_per_atom": 0, "magnetic_order": "none"}, "run_times": {"this_property": ["r²SCAN single point with band energies, 5 runs (36 atoms, 3×3×3 k-mesh): from 26 s (bands at 24 k-points) to 3.5 min (bands at 320 k-points) on 16 vCPUs (AMD EPYC), summing to 9.7 min.", "BoltzTraP2, band interpolation and Boltzmann transport (36 atoms, 7 bands, 289 irreducible k-points): 3 s on 4 vCPUs (Intel Xeon).", "Together these used 2.6 vCPU-hours."]}}